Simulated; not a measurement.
{"material": "amorphous SiO₂/largely crystalline HfO₂ with an oxide layer of 75% Be and 25% Sc", "family": "dipole layers between amorphous silica and largely crystalline hafnia", "design": {"dopant": "Sc", "codopant": "Be", "share": 75}, "added_cations_1e14_per_cm2": {"Be": 5.44, "Sc": 1.81}, "method": "Learned potentials made this structure. NEP89 quenched the two films, and PET-MAD relaxed them, and then, with every mass set to 25 u, melted the middle of the stack at 5000 K, held it at 3200 K for 4.5 ps, cooled it to 1400 K in 9 ps and then to 100 K, and relaxed it. r²SCAN at 500 eV (PAW, Γ point, dipole correction) then relaxed it for up to 12 steps, towards 0.12 eV/Å. Atoms tagged 0 stayed where the potentials put them, and those tagged 2 moved as one body. The undoped stacks' and crystalline oxides' values were calculated beforehand in the DFT code, with the same PAW files. A threshold shift is the vacuum step of a blank, which is the same stack with a layer of HfO₂, less this stack's.", "check_against_measurements": "This method missed its check: for six elements, differences between mean shifts were 0.32 V off, where 0.25 was allowed and predicting no change gives 0.44. That supports a large change's direction, and not its size. The other quantities are unchecked. No measured shift was compared for Be. Measured with Sc alone, in other stacks: −0.05 V for a whole film of its oxide, with fixed charge taken out (Adachi et al., ECS Transactions 11(4), 157, 2007).", "limits": "There is no silicon channel, gate metal or fixed charge, and the layer was put at the interface by hand. The potentials have no explicit long-range electrostatics. PET-MAD's energies favour large dipoles more than r²SCAN's do, so it probably exaggerates differences between layers. The slab's free faces can set its gap. The melt's height is fixed by an assumed volume for each oxide, which the added thickness mostly repeats.", "note": "This is one small glass. Its step scatters from glass to glass by 0.6 to 1.2 V, depending on the layer, so only the mean of many is a prediction. A state's shares are as the DFT code divides it among the atoms, and another division would give other shares.", "zero_of_the_shifts": "The blank only adds HfO₂ to HfO₂, which should shift nothing, yet its vacuum step lies 0.26 ± 0.05 V from that of the stack with no layer, for an unknown cause. So the zero of these shifts is unsure by about that much, and those from the blank were mostly more negative than the measured ones.", "threshold_shift_of_all_cells_V": {"mean": 0.051, "standard_error": 0.065, "cells": 128, "mean_from_the_stack_with_no_layer": 0.316}, "r2SCAN": {"vacuum_step_hafnia_less_silica_eV": -1.083, "slab_gap_eV": 4.459, "highest_filled_state_shares": {"O": 0.93, "Si": 0.0, "Hf": 0.04, "Sc": 0.01, "Be": 0.02}, "lowest_empty_state_shares": {"O": 0.38, "Si": 0.0, "Hf": 0.5, "Sc": 0.11, "Be": 0.0}, "threshold_shift_V": -0.543, "largest_force_left_eV_per_angstrom": 0.058, "dopants": {"Be": {"effective_coordination_number": 3.1, "oxygen_bond_angstrom": 1.559, "share_of_its_oxygens_on_Si": 0.35, "share_of_its_oxygens_on_Hf": 0.82}, "Sc": {"effective_coordination_number": 4.73, "oxygen_bond_angstrom": 2.064, "share_of_its_oxygens_on_Si": 0.22, "share_of_its_oxygens_on_Hf": 0.89}}, "Si_O_Si_bridges": 44, "oxygens_on_one_Si": 8, "O_O_bonds": 0}, "structure_from_the_learned_potentials": {"cell_angstrom": [10.5, 10.5, 28.0], "elements": "O Si O O O O O O O O O O O Si Si Si O O Si Si O O O O Si Si O Si Si O Si O Si O O O O Si O Si Si O O O Si O O O O O Si O O O O O O O Si O Si O Si O O Si Si Si Si O O O O Hf O O O Hf O O O Hf O O Hf O O Hf Hf O O Hf O O O O Hf O O O O Hf Hf O Hf O Hf Hf O Hf O O O Hf O O Hf O O Hf O O O Hf Hf O Hf O O O O Hf Hf O O Hf O O O O O Hf O O Sc O O Be Be O O Be Be Be O Sc O O O Be O", "tags": "10011000111011110011001000001110011011000111110101101001111000011100110012112122211122112221111112212122222121121222112122112111221221122111222111111111111111111", "positions_angstrom": [[7.71, 8.385, 11.76], [8.002, 7.991, 6.101], [7.133, 3.147, 7.472], [7.849, 6.609, 9.577], [8.15, 3.392, 11.744], [8.863, 3.274, 5.564], [6.727, 7.056, 5.714], [1.797, 2.548, 8.551], [2.947, 8.89, 12.717], [3.497, 4.232, 12.861], [2.701, 5.949, 11.074], [3.029, 1.208, 6.637], [9.631, 10.199, 12.095], [6.368, 9.308, 11.895], [9.726, 3.6, 11.699], [2.919, 5.705, 12.641], [7.755, 9.486, 5.439], [6.931, 1.698, 5.215], [6.775, 3.147, 10.994], [2.984, 10.45, 12.338], [6.109, 5.636, 7.847], [7.339, 0.576, 7.575], [10.401, 3.602, 10.215], [2.779, 5.827, 8.453], [5.842, 5.8, 6.26], [6.678, 1.872, 8.342], [9.803, 2.257, 8.02], [6.895, 0.259, 6.017], [4.017, 9.498, 9.799], [1.53, 6.083, 13.486], [10.385, 6.317, 13.205], [10.271, 7.116, 8.232], [10.006, 3.238, 6.701], [3.126, 8.15, 9.796], [3.554, 1.49, 16.623], [5.298, 10.439, 6.019], [6.463, 4.429, 10.095], [4.998, 3.775, 13.355], [10.113, 4.796, 7.147], [2.876, 5.554, 6.853], [8.895, 7.682, 8.89], [6.966, 1.926, 9.926], [5.943, 5.002, 13.84], [5.5, 9.366, 10.528], [9.271, 8.729, 11.551], [10.286, 2.308, 12.504], [8.03, 8.326, 7.686], [1.49, 0.5, 12.682], [1.516, 6.285, 6.268], [5.615, 8.536, 13.132], [0.185, 0.887, 11.836], [4.183, 9.732, 8.185], [5.635, 2.958, 12.104], [0.881, 2.665, 6.052], [4.234, 6.1, 6.129], [9.46, 8.734, 9.953], [5.622, 0.325, 15.381], [3.234, 0.094, 10.7], [3.422, 6.575, 9.76], [3.01, 3.944, 6.659], [10.464, 6.344, 6.808], [6.355, 4.455, 5.445], [4.367, 0.51, 7.222], [10.033, 4.995, 12.383], [0.364, 1.059, 10.229], [6.414, 5.853, 9.392], [2.219, 2.569, 6.971], [7.271, 3.165, 5.859], [0.352, 2.359, 9.267], [5.046, 6.521, 9.969], [9.401, 7.14, 5.802], [5.075, 1.674, 8.125], [7.547, 7.164, 19.178], [9.171, 9.976, 22.357], [2.361, 9.527, 18.007], [7.703, 9.65, 18.217], [5.67, 8.513, 20.964], [9.201, 5.852, 18.638], [2.171, 0.736, 20.777], [2.171, 3.261, 20.965], [7.421, 0.77, 22.733], [7.01, 9.679, 14.545], [2.044, 6.779, 17.165], [9.254, 7.276, 17.063], [7.42, 7.394, 21.253], [3.919, 6.021, 22.725], [3.922, 1.748, 19.205], [4.139, 3.564, 16.628], [2.171, 9.978, 22.358], [3.922, 8.828, 22.785], [9.169, 0.73, 20.774], [4.156, 8.594, 17.624], [0.399, 4.665, 18.883], [9.129, 4.463, 17.062], [1.02, 1.595, 16.401], [4.175, 4.638, 18.519], [7.437, 3.262, 17.574], [3.921, 0.77, 22.728], [2.171, 8.511, 20.966], [3.771, 5.352, 15.668], [5.671, 5.987, 20.772], [2.28, 5.464, 18.677], [3.92, 2.146, 21.258], [9.17, 3.256, 20.969], [5.671, 4.73, 22.354], [7.418, 3.58, 22.783], [3.919, 7.397, 21.255], [0.178, 3.147, 17.417], [7.42, 8.828, 22.78], [5.565, 6.341, 15.265], [7.428, 1.936, 19.163], [0.422, 3.577, 22.783], [6.124, 4.937, 16.726], [5.672, 9.979, 22.357], [9.172, 8.507, 20.965], [0.418, 6.018, 22.733], [8.903, 0.554, 18.642], [3.956, 7.182, 19.088], [9.174, 5.98, 20.773], [2.304, 1.03, 18.145], [2.165, 5.985, 20.775], [3.921, 3.58, 22.783], [0.35, 7.207, 19.167], [0.572, 8.26, 17.458], [0.42, 7.391, 21.259], [10.194, 7.616, 12.263], [5.79, 5.885, 18.669], [4.038, 0.754, 13.186], [0.421, 8.827, 22.785], [7.42, 6.021, 22.725], [5.96, 7.531, 17.412], [2.17, 4.729, 22.357], [7.42, 2.143, 21.259], [10.315, 10.071, 17.508], [7.426, 4.676, 19.002], [0.421, 2.142, 21.257], [5.67, 3.262, 20.963], [8.809, 10.215, 14.978], [4.763, 2.807, 14.642], [0.475, 1.875, 19.002], [5.673, 0.736, 20.776], [9.171, 4.728, 22.357], [0.418, 0.768, 22.729], [1.09, 8.665, 15.518], [0.143, 0.028, 15.488], [3.907, 6.698, 13.481], [5.077, 10.31, 18.021], [4.735, 1.23, 14.399], [8.723, 7.122, 15.552], [2.164, 3.786, 17.344], [7.279, 7.639, 15.117], [7.286, 8.228, 18.073], [4.156, 8.163, 13.118], [5.177, 0.799, 19.236], [4.154, 8.042, 15.688], [2.464, 7.078, 15.191], [5.767, 2.349, 17.095], [9.699, 6.457, 14.61], [6.891, 0.084, 12.733], [5.089, 0.928, 16.776], [8.933, 1.94, 17.124]]}, "structure_after_r2SCAN": {"cell_angstrom": [10.5, 10.5, 28.0], "elements": "O Si O O O O O O O O O O O Si Si Si O O Si Si O O O O Si Si O Si Si O Si O Si O O O O Si O Si Si O O O Si O O O O O Si O O O O O O O Si O Si O Si O O Si Si Si Si O O O O Hf O O O Hf O O O Hf O O Hf O O Hf Hf O O Hf O O O O Hf O O O O Hf Hf O Hf O Hf Hf O Hf O O O Hf O O Hf O O Hf O O O Hf Hf O Hf O O O O Hf Hf O O Hf O O O O O Hf O O Sc O O Be Be O O Be Be Be O Sc O O O Be O", "tags": "10011000111011110011001000001110011011000111110101101001111000011100110012112122211122112221111112212122222121121222112122112111221221122111222111111111111111111", "positions_angstrom": [[7.716, 8.348, 11.776], [8.002, 7.991, 6.101], [7.133, 3.147, 7.472], [7.851, 6.602, 9.573], [8.129, 3.368, 11.757], [8.863, 3.274, 5.564], [6.727, 7.056, 5.714], [1.797, 2.548, 8.551], [2.933, 8.845, 12.694], [3.462, 4.17, 12.848], [2.712, 5.914, 11.061], [3.029, 1.208, 6.637], [9.638, 10.171, 12.102], [6.365, 9.26, 11.901], [9.704, 3.566, 11.694], [2.904, 5.651, 12.625], [7.755, 9.486, 5.439], [6.931, 1.698, 5.215], [6.758, 3.133, 10.995], [2.985, 10.409, 12.328], [6.109, 5.636, 7.847], [7.339, 0.576, 7.575], [10.381, 3.576, 10.214], [2.779, 5.827, 8.453], [5.842, 5.8, 6.26], [6.678, 1.872, 8.342], [9.803, 2.257, 8.02], [6.895, 0.259, 6.017], [4.029, 9.48, 9.797], [1.51, 6.032, 13.454], [10.371, 6.288, 13.172], [10.271, 7.116, 8.232], [10.006, 3.238, 6.701], [3.123, 8.14, 9.791], [3.506, 1.385, 16.612], [5.298, 10.439, 6.019], [6.454, 4.429, 10.112], [4.96, 3.697, 13.34], [10.113, 4.796, 7.147], [2.876, 5.554, 6.853], [8.895, 7.682, 8.89], [6.97, 1.926, 9.919], [5.904, 4.928, 13.806], [5.514, 9.337, 10.522], [9.27, 8.708, 11.548], [10.274, 2.276, 12.493], [8.03, 8.326, 7.686], [1.498, 0.48, 12.652], [1.516, 6.285, 6.268], [5.596, 8.464, 13.112], [0.186, 0.86, 11.824], [4.183, 9.732, 8.185], [5.604, 2.897, 12.082], [0.881, 2.665, 6.052], [4.234, 6.1, 6.129], [9.439, 8.746, 9.948], [5.586, 0.246, 15.403], [3.253, 0.078, 10.7], [3.426, 6.566, 9.757], [3.01, 3.944, 6.659], [10.464, 6.344, 6.808], [6.355, 4.455, 5.445], [4.367, 0.51, 7.222], [10.012, 4.958, 12.374], [0.361, 1.038, 10.218], [6.414, 5.847, 9.394], [2.219, 2.569, 6.971], [7.271, 3.165, 5.859], [0.352, 2.345, 9.263], [5.047, 6.521, 9.96], [9.401, 7.14, 5.802], [5.075, 1.674, 8.125], [7.504, 7.051, 19.164], [9.125, 9.834, 22.348], [2.316, 9.412, 18.004], [7.674, 9.533, 18.198], [5.624, 8.37, 20.954], [9.155, 5.738, 18.617], [2.125, 0.593, 20.768], [2.126, 3.118, 20.956], [7.375, 0.627, 22.724], [6.964, 9.589, 14.562], [2.037, 6.704, 17.158], [9.236, 7.159, 17.043], [7.374, 7.252, 21.244], [3.873, 5.878, 22.715], [3.869, 1.618, 19.196], [4.082, 3.469, 16.621], [2.125, 9.835, 22.349], [3.876, 8.686, 22.775], [9.123, 0.588, 20.765], [4.098, 8.471, 17.611], [0.347, 4.547, 18.868], [9.079, 4.361, 17.048], [0.982, 1.492, 16.387], [4.118, 4.534, 18.508], [7.394, 3.139, 17.568], [3.875, 0.628, 22.719], [2.125, 8.368, 20.957], [3.725, 5.267, 15.655], [5.626, 5.844, 20.763], [2.223, 5.367, 18.668], [3.875, 2.003, 21.248], [9.125, 3.113, 20.959], [5.625, 4.587, 22.344], [7.372, 3.438, 22.774], [3.873, 7.254, 21.246], [0.138, 3.044, 17.401], [7.374, 8.686, 22.771], [5.526, 6.238, 15.249], [7.4, 1.821, 19.154], [0.376, 3.435, 22.774], [6.069, 4.839, 16.711], [5.626, 9.836, 22.348], [9.126, 8.365, 20.956], [0.372, 5.876, 22.724], [8.863, 0.442, 18.632], [3.899, 7.06, 19.082], [9.128, 5.837, 20.763], [2.249, 0.91, 18.131], [2.119, 5.842, 20.765], [3.875, 3.437, 22.774], [0.327, 7.079, 19.151], [0.533, 8.153, 17.452], [0.374, 7.248, 21.249], [10.21, 7.579, 12.214], [5.741, 5.764, 18.658], [4.028, 0.689, 13.204], [0.375, 8.684, 22.776], [7.374, 5.879, 22.716], [5.9, 7.432, 17.428], [2.124, 4.586, 22.347], [7.374, 2.0, 21.25], [10.298, 9.972, 17.517], [7.377, 4.562, 18.986], [0.375, 2.0, 21.248], [5.625, 3.12, 20.954], [8.769, 10.077, 14.992], [4.735, 2.736, 14.636], [0.434, 1.76, 18.987], [5.627, 0.594, 20.767], [9.125, 4.585, 22.348], [0.373, 0.625, 22.72], [1.047, 8.572, 15.514], [0.103, -0.075, 15.493], [3.885, 6.638, 13.474], [5.017, 10.184, 18.022], [4.705, 1.157, 14.431], [8.688, 7.06, 15.542], [2.115, 3.694, 17.326], [7.23, 7.546, 15.135], [7.212, 8.125, 18.085], [4.133, 8.111, 13.122], [5.113, 0.665, 19.236], [4.116, 7.965, 15.658], [2.426, 6.996, 15.182], [5.706, 2.248, 17.122], [9.672, 6.446, 14.567], [6.868, 0.028, 12.761], [5.03, 0.828, 16.793], [8.895, 1.824, 17.112]]}, "run_times": ["melt and quench of 2 cells with the learned potential PET-MAD, 64 runs (161 atoms): 1,920 to 4,810 s each on 4 vCPUs (AMD EPYC, Intel Xeon).", "r²SCAN relaxation, 128 runs (161 atoms): 111 to 1,269 s each on 16 vCPUs (AMD EPYC, Intel Xeon).", "HSE06 single point, 4 runs (161 atoms): 605 to 812 s each on 16 vCPUs (AMD EPYC, Intel Xeon)."]}